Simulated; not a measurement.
{"series": "Gases through graphene with a divacancy whose 4 rim atoms each carry one H", "what_changes": "the gas", "about": "These values are gathered from the members' own records, and the series may have further members that aren't given here. A pair of members is compared in the methods that have both. The methods disagree on it if two put it in opposite orders, each by more than any stated margin, and it's otherwise too close to tell if one is within that margin. Signs are counted likewise. A percentage is null where the mean size is within the margin. Agreement between methods doesn't show that they're right.", "quantities": [{"quantity": "the highest saddle on the lowest way through that was found, over the free gas and the empty sheet (negative where it's no barrier to a molecule that comes from the gas), in eV", "methods_and_checks": ["Plane-wave PAW DFT in VASP 6.6.1, on a neutral, free-standing sheet. r²SCAN+rVV10 (in TaS₂ and NbS₂, rev-vdW-DF2) relaxed the minima and paths, which the learned potential PET-MAD-S 1.6 proposed, and the other functionals are single points at its structures. Energies are static, with no zero-point terms. This kind missed four of its five marks against measurements, in r²SCAN+rVV10, one of them only for want of two rates. The barriers out of bilayer silica's cage for Ar, Kr and Xe are 1% under, 11% over and 22% over those that we infer from release temperatures on Ru (Zhong et al., Adv. Funct. Mater. 29, 1806583), so their rise from Ar to Xe is 57% too steep. Ten wells on graphene are 19% deeper in all than values scaled from graphite's, and neon's twice as deep. Three wells' heights are within 4%. Of twelve measured limits on rates through perfect sheets, ten are met, and for two we have no rate. We found no measured barrier for a known vacancy, boundary or hole, so those are unchecked. The search can miss a lower path or minimum. Eight random cases were searched again, harder and from another seed: seven gave the same within 2 meV, and one a top 16% higher. In cells 1.8 times as large, three cases on graphene and h-BN had tops and wells within 7%. The other functionals are at the main one's lattice constant, so part of their spread is strain. In graphene and h-BN, RPBE gains about 0.8 eV for each Å by which the sheet's bonds lengthen in all, which can be most of a low barrier, and rev-vdW-DF2 a third of that. On the chalcogenides that turns the relaxations' noise into up to 0.01 eV, or all of helium's well. "], "members": [{"member": "H₂", "note": "The search met a minimum in which the gas has broken, 0.19 eV over the free gas in r²SCAN+rVV10, which includes any change in the sheet's own form. The barrier to that wasn't calculated.", "r²SCAN+rVV10": 2.6, "HSE06+D3(BJ)": 2.62, "rev-vdW-DF2": 2.46, "RPBE+D3(0)": 2.31}, {"member": "He", "r²SCAN+rVV10": 1.95, "HSE06+D3(BJ)": 1.98, "rev-vdW-DF2": 1.88, "RPBE+D3(0)": 1.8}, {"member": "Ne", "r²SCAN+rVV10": 3.25, "HSE06+D3(BJ)": 3.51, "rev-vdW-DF2": 3.17, "RPBE+D3(0)": 3.2}, {"member": "Ar", "r²SCAN+rVV10": 6.3, "HSE06+D3(BJ)": 6.54, "rev-vdW-DF2": 5.83, "RPBE+D3(0)": 5.97}], "agreement": {"margin": 0.05, "all methods": {"on_each_member's_sign": {"agree": 4, "disagree": 0}, "on_each_pair's_order": {"agree": 6, "disagree": 0}}, "HSE06+D3(BJ) against r²SCAN+rVV10": {"on_each_member's_sign": {"agree": 4, "disagree": 0}, "on_each_pair's_order": {"agree": 6, "disagree": 0}, "mean_difference": 0.138, "mean_absolute_difference_as_percent_of_the_mean_size": 3.9, "mean_absolute_difference_in_changes_between_members_as_percent_of_their_mean_size": 6.8}, "rev-vdW-DF2 against r²SCAN+rVV10": {"on_each_member's_sign": {"agree": 4, "disagree": 0}, "on_each_pair's_order": {"agree": 6, "disagree": 0}, "mean_difference": -0.19, "mean_absolute_difference_as_percent_of_the_mean_size": 5.4, "mean_absolute_difference_in_changes_between_members_as_percent_of_their_mean_size": 9.2}, "RPBE+D3(0) against r²SCAN+rVV10": {"on_each_member's_sign": {"agree": 4, "disagree": 0}, "on_each_pair's_order": {"agree": 6, "disagree": 0}, "mean_difference": -0.205, "mean_absolute_difference_as_percent_of_the_mean_size": 5.8, "mean_absolute_difference_in_changes_between_members_as_percent_of_their_mean_size": 7.2}}}, {"quantity": "the lowest unbonded minimum that was found at the opening before any hump of the way through, from above, over the free gas and the empty sheet (negative where it binds), in eV", "methods_and_checks": ["Plane-wave PAW DFT in VASP 6.6.1, on a neutral, free-standing sheet. r²SCAN+rVV10 (in TaS₂ and NbS₂, rev-vdW-DF2) relaxed the minima and paths, which the learned potential PET-MAD-S 1.6 proposed, and the other functionals are single points at its structures. Energies are static, with no zero-point terms. This kind missed four of its five marks against measurements, in r²SCAN+rVV10, one of them only for want of two rates. The barriers out of bilayer silica's cage for Ar, Kr and Xe are 1% under, 11% over and 22% over those that we infer from release temperatures on Ru (Zhong et al., Adv. Funct. Mater. 29, 1806583), so their rise from Ar to Xe is 57% too steep. Ten wells on graphene are 19% deeper in all than values scaled from graphite's, and neon's twice as deep. Three wells' heights are within 4%. Of twelve measured limits on rates through perfect sheets, ten are met, and for two we have no rate. We found no measured barrier for a known vacancy, boundary or hole, so those are unchecked. The search can miss a lower path or minimum. Eight random cases were searched again, harder and from another seed: seven gave the same within 2 meV, and one a top 16% higher. In cells 1.8 times as large, three cases on graphene and h-BN had tops and wells within 7%. The other functionals are at the main one's lattice constant, so part of their spread is strain. In graphene and h-BN, RPBE gains about 0.8 eV for each Å by which the sheet's bonds lengthen in all, which can be most of a low barrier, and rev-vdW-DF2 a third of that. On the chalcogenides that turns the relaxations' noise into up to 0.01 eV, or all of helium's well. "], "members": [{"member": "H₂", "r²SCAN+rVV10": -0.059, "HSE06+D3(BJ)": -0.075, "rev-vdW-DF2": -0.068, "RPBE+D3(0)": -0.079}, {"member": "He", "r²SCAN+rVV10": -0.019, "HSE06+D3(BJ)": -0.023, "rev-vdW-DF2": -0.026, "RPBE+D3(0)": -0.031}, {"member": "Ne", "r²SCAN+rVV10": -0.072, "HSE06+D3(BJ)": -0.037, "rev-vdW-DF2": -0.045, "RPBE+D3(0)": -0.046}, {"member": "Ar", "r²SCAN+rVV10": -0.126, "HSE06+D3(BJ)": -0.12, "rev-vdW-DF2": -0.12, "RPBE+D3(0)": -0.111}], "agreement": {"margin": 0.02, "all methods": {"on_each_member's_sign": {"agree": 3, "disagree": 0, "too_close_to_tell": 1}, "on_each_pair's_order": {"agree": 4, "disagree": 0, "too_close_to_tell": 2}}, "HSE06+D3(BJ) against r²SCAN+rVV10": {"on_each_member's_sign": {"agree": 3, "disagree": 0, "too_close_to_tell": 1}, "on_each_pair's_order": {"agree": 4, "disagree": 0, "too_close_to_tell": 2}, "mean_difference": 0.00525, "mean_absolute_difference_as_percent_of_the_mean_size": 22.1, "mean_absolute_difference_in_changes_between_members_as_percent_of_their_mean_size": 48.8}, "rev-vdW-DF2 against r²SCAN+rVV10": {"on_each_member's_sign": {"agree": 3, "disagree": 0, "too_close_to_tell": 1}, "on_each_pair's_order": {"agree": 4, "disagree": 0, "too_close_to_tell": 2}, "mean_difference": 0.00425, "mean_absolute_difference_as_percent_of_the_mean_size": 17.8, "mean_absolute_difference_in_changes_between_members_as_percent_of_their_mean_size": 36.2}, "RPBE+D3(0) against r²SCAN+rVV10": {"on_each_member's_sign": {"agree": 3, "disagree": 0, "too_close_to_tell": 1}, "on_each_pair's_order": {"agree": 4, "disagree": 0, "too_close_to_tell": 2}, "mean_difference": 0.00225, "mean_absolute_difference_as_percent_of_the_mean_size": 26.4, "mean_absolute_difference_in_changes_between_members_as_percent_of_their_mean_size": 49.4}}}]}